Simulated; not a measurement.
{"formula": "GeS2", "space_group": "Fdd2", "property": "point defect", "of": {"defect": "Al on Ge's site", "site": ["Ge", "8a", 0, 0, 0]}, "method": {"name": "HSE06 supercell at one k-point, with the atoms held where r²SCAN+rVV10 left them after a search in PBEsol, and corrected for its size", "program": "VASP 6.6.1, with our DFT code for the band gap and the permittivities, and pydefect 0.10.1 for the correction", "known_error": "Only two deep acceptors' levels were checked, which were 0.06 and 0.13 eV deeper than measured; it binds localised holes less deeply than our study in r²SCAN, by up to 2 eV in the widest gaps."}, "notes": ["Charges from +1 to −1 were calculated, in a supercell of 54 atoms whose images lie 11.8 Å apart. There, at one mean-value k-point, away from Γ, VASP relaxed 13 defect structures with PBEsol, and then, with r²SCAN+rVV10, the best at each charge that the defect held. A relaxation stops, often at its first step in the second functional, once it is predicted to gain under 4 meV more in the first or 8 meV in the second, and that gain is counted. One that runs out of steps may have up to 50 meV left. The size correction (after Kumagai and Oba) uses a static permittivity of 5.3 to 8.5 by axis. Of two sites it is on the one that is lowest at a charge of −1, by 0.01 eV in PBEsol. Its other charges were started only there, and on another site its levels may differ.", "This Al has no valence electron left to give once the defect's charge is −1, so at +1 the further holes are on the host's atoms. Only the nearest neighbours are listed, so longer bonds may be left out.", "The remaining notes are on the crystal's structure and ground state.", "The gap in r²SCAN+rVV10 is typically 20 to 30% too narrow, by our tests."], "caution": "Some of these results are doubtful; see the notes after them.", "values": {"host_band_gap_eV": 3.53, "stable_charges": [1, 0, -1], "transition_levels": [{"charges": "+1/0", "above_valence_band_eV": 0.43, "below_conduction_band_eV": 3.09}, {"charges": "0/-1", "above_valence_band_eV": 0.8, "below_conduction_band_eV": 2.72}]}, "structure": {"cell": {"a": 11.762, "b": 22.524, "c": 6.885}, "sites": [["Ge", "8a", 0, 0, 0], ["Ge", "16b", 0.1243, 0.1124, 0.2664], ["S", "16b", 0.0497, 0.4258, 0.3032], ["S", "16b", 0.0595, 0.3716, 0.8175], ["S", "16b", 0.0908, 0.2712, 0.4115]], "relaxed_in": "r²SCAN+rVV10", "starting_structure": "a calculated one from the Materials Project"}, "ground_state": {"method": "r²SCAN+rVV10", "program": "our DFT code", "energy_above_hull_meV_per_atom": 6, "magnetic_order": "none"}, "notes_on_the_results": {"notes": ["VASP then ran HSE06 on four of the defect's structures and on the perfect cell, with the atoms held. Those are the states that were stable in r²SCAN or might become so, and the hybrid hasn't tested any other charge. The valence-band top is the perfect cell's highest level, moved by r²SCAN's step from its k-point to the true top, and the gap of 3.5 eV is HSE06's by our DFT code.", "As the Fermi level rises through the gap, the defect's charge goes from +1 to 0, then −1. (+1/0) lies 0.43 eV above the valence-band top and 3.09 eV below the conduction-band bottom. (0/−1) lies 0.80 eV above the valence-band top and 2.72 eV below the conduction-band bottom.", "Counting from the valence-band top, the study from r²SCAN+rVV10's energies, in the same gap, has (+1/0) unsettled at 0.06 eV; (0/−1) at 1.09 eV. That study's energy at a charge of 0 isn't plain r²SCAN's, whose self-interaction tends to spread a carrier. The trapped hole's energy is taken from its orbital, as calculated in the same structure without that carrier.", "At a charge of −1, it has 4 S at 2.25 Å, where Ge had 4 S at 2.23 Å. At a charge of 0, with one unpaired electron and 87% of the atoms' spin on two S, it has 4 S at 2.20 to 2.30 Å, where Ge had 4 S at 2.23 Å. At a charge of +1, it has 4 S at 2.17 to 2.32 Å, where Ge had 4 S at 2.23 Å, and 2 S atoms have moved 1.1 Å off their sites, and two S have formed a bond of 2.15 Å.", "With self-interaction taken out, the study in r²SCAN traps a hole 1.09 eV from the valence-band top, at a charge of 0. Methods can differ by half an eV or more on such a carrier, even on one structure.", "In the study in r²SCAN, the last hole at a charge of +1 is bound hardly more deeply, if at all, than one that traps itself in the perfect crystal, which gains 0.17 eV with its self-interaction avoided. So it may belong or pass to the host, and that charge may not be stable. HSE06 often makes so wide a gap too narrow, by a few tenths of an eV or, in the widest, by over 2 eV, so levels may lie further from one edge or both than is given, and one just inside the true gap may be missed.", "The remaining notes are on the crystal's structure and ground state.", "The crystal's relaxation began in space group Pc with 36 atoms in the primitive cell, and ended within 0.03 Å of the higher symmetry of space group Fdd2.", "The crystal lies 6 meV per atom above another structure of this formula, a measured one (COD 1528803) in space group I-42d."]}, "run_times": {"this_property": ["Our DFT code, r²SCAN single point, 2 runs (18 atoms): 14 s (20 k-points) and 30 s (96 k-points) on 4 vCPUs (AMD EPYC).", "Our DFT code, r²SCAN single point with band energies, 2 runs (18 atoms, 20 k-points): 13 s (bands at 37 k-points) and 17 s (bands at 55 k-points) on 16 vCPUs (AMD EPYC).", "Our DFT code, r²SCAN single point with band energies (18 atoms, 20 k-points, bands at 20 k-points): 24 s on 4 vCPUs (AMD EPYC).", "Our DFT code, HSE06 single point with band energies (18 atoms, 20 k-points, bands at 6 k-points): 32 min on 16 vCPUs (AMD EPYC).", "Our DFT code, r²SCAN single point with band energies (18 atoms, 63 k-points, bands at 4 k-points): 20 s on 4 vCPUs (AMD EPYC).", "Our DFT code, r²SCAN DFPT Γ-point phonons, permittivity and Born charges with their ground state (18 atoms, 32 k-points, further k-points of its own for the field's response): 71 s on 16 vCPUs (AMD EPYC).", "pydefect, finite-size charge corrections, 22 runs: 2 to 3 s each on 4 vCPUs, summing to 46 s.", "Its runs, timed or not, include those on the perfect crystal, and the semilocal search for the defect's structures."]}}